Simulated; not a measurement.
{"formula": "Bi3O2(AsO4)2", "space_group": "P-1", "property": "relaxed structure and formation energy", "method": {"name": "r²SCAN", "program": "dft", "known_error": "On oxides and halides in our tests, it missed measured formation enthalpies by 0.07 eV per atom and volumes by 1% on average. Its competing phases and elements may have used any of our builds. Put on one zero, their energies agreed within 0.13 meV per atom in nine of ten, but about one magnetic run in fifty ended in another state."}, "notes": ["DFT took every step of the relaxation. No distortion of lower symmetry was looked for, except any that an order of spins or orbitals brings, so the crystal may be unstable against one.", "The values with spin–orbit coupling rest on a further run, with no atom moved and the spins started along c. All the others leave it out. In our tests on four compounds of Pb, formation energies lay 0.12 eV per atom below measured enthalpies on average without the coupling, and 0.03 below with it.", "The hull is built from a list of measured and predicted phases of these elements, in the same method. Most of those were relaxed by a learned potential and then loosely by DFT, which in a few left the potential's cell as it was.", "Without spin–orbit coupling, which lowers free atoms of Tl, Pb, Bi and Po, the cohesive energy is too high.", "A label such as Bi1 counts that element's sites, in the structure's order.", "The formation energy is relative to rhombohedral Bi, black As (not its usual form) and O₂ molecules.", "Our list of phases has no other structure of this formula, so none was compared.", "Its gap is called direct or indirect in the zone of the magnetic cell, which is twice as large as the crystal's primitive cell and folds its bands.", "Where the moments lie on non-metals, the gap in r²SCAN can be far narrower than a hybrid functional's.", "r²SCAN can choose the wrong magnetic order, or give one to a crystal that really has none."], "caution": "Some of these results are doubtful; see the notes after them.", "values": {"formation_energy_eV_per_atom": -1.303, "energy_above_hull_meV_per_atom": 61, "cohesive_energy_eV_per_atom": 4.04, "band_gap_eV": 1.07, "gap_is_direct": true, "least_direct_gap_eV": 1.07, "density_g_per_cm3": 7.26, "volume_Å3_per_atom": 14.28, "magnetic_order": "antiferromagnetic", "kind_of_order_is_decided_in_this_method": true, "net_moment_μB_per_formula_unit": 0.0, "formation_energy_with_spin_orbit_eV_per_atom": -1.2, "band_gap_with_spin_orbit_eV": 1.02, "dimensions_of_bonding": 3, "is_polar": false, "nearest_neighbours_Å": {"As–O": 1.67, "Bi–O": 2.16}, "neighbours": {"Bi1": "9 O (5 at 2.27 to 2.45 and 4 at 2.75 to 2.94 Å)", "Bi2": "7 O at 2.16 to 3.02 Å [1 more O at 3.13 Å]", "Bi3": "6 O at 2.18 to 2.68 Å [1 more O at 3.11 Å]", "As1 and As2": "4 O at 1.67 to 1.71 Å [AsO₄ tetrahedron, angles 101 to 117°]", "O1 and O3": "1 As at 1.68 to 1.71 Å and 2 Bi at 2.36 to 2.60 Å", "O2": "4 Bi (3 at 2.16 to 2.30 and 1 at 2.94 Å)", "O4, O6, O7 and O8": "1 As at 1.69 Å and 2 Bi (1 at 2.31 to 2.42 and 1 at 2.68 to 2.85 Å)", "O5": "2 Bi at 2.22 and 2.27 Å (134° apart)", "O9": "1 As at 1.67 Å and 2 Bi at 2.46 and 2.75 Å", "O10": "1 As at 1.70 Å and 2 Bi at 2.18 and 3.02 Å"}, "shortest_distances_of_other_pairs_Å": {"Bi–Bi": 3.6}, "lowest_mixture_of_other_formulas": [{"formula": "BiAsO4", "space_group": "I4_1/a", "share_of_atoms": 0.8, "formation_energy_eV_per_atom": -1.43, "structure_is_from": "the Materials Project"}, {"formula": "BiO2", "space_group": "C2/c", "share_of_atoms": 0.2, "formation_energy_eV_per_atom": -1.1, "structure_is_from": "the Materials Project"}], "energy_above_that_mixture_meV_per_atom": 61}, "measured": ["Measured: volume 14.34 Å³/atom (diffraction)."], "structure": {"cell": {"a": 7.031, "b": 7.247, "c": 9.486, "alpha": 110.26, "beta": 107.13, "gamma": 91.92}, "sites": [["Bi", "2i", 0.1989, 0.3307, 0.4255], ["Bi", "2i", 0.2225, 0.0848, 0.9689], ["Bi", "2i", 0.2725, 0.7496, 0.2], ["As", "2i", 0.2297, 0.4823, 0.8057], ["As", "2i", 0.3089, 0.8718, 0.5924], ["O", "2i", 0.0494, 0.4729, 0.6356], ["O", "2i", 0.1018, 0.9761, 0.1313], ["O", "2i", 0.1167, 0.8788, 0.6648], ["O", "2i", 0.1282, 0.3491, 0.8888], ["O", "2i", 0.1804, 0.3166, 0.1785], ["O", "2i", 0.2697, 0.9652, 0.4473], ["O", "2i", 0.3135, 0.7128, 0.9479], ["O", "2i", 0.3787, 0.6462, 0.5186], ["O", "2i", 0.4093, 0.3821, 0.7344], ["O", "2i", 0.5034, 0.0059, 0.7593]], "relaxed_in": "r²SCAN", "before_relaxation": {"source": "a calculated one from the Materials Project", "space_group": "P-1", "cell": {"a": 7.053, "b": 7.369, "c": 9.558, "alpha": 110.37, "beta": 106.79, "gamma": 91.91}, "sites": [["Bi", "2i", 0.2058, 0.334, 0.4244], ["Bi", "2i", 0.2278, 0.09, 0.9778], ["Bi", "2i", 0.2679, 0.7425, 0.1998], ["As", "2i", 0.2273, 0.4793, 0.8031], ["As", "2i", 0.307, 0.8735, 0.5955], ["O", "2i", 0.0441, 0.4667, 0.6313], ["O", "2i", 0.1022, 0.97, 0.1282], ["O", "2i", 0.1151, 0.8716, 0.6714], ["O", "2i", 0.1223, 0.3443, 0.8851], ["O", "2i", 0.2, 0.3338, 0.1862], ["O", "2i", 0.2621, 0.9626, 0.4459], ["O", "2i", 0.3157, 0.7081, 0.9503], ["O", "2i", 0.3898, 0.6507, 0.5237], ["O", "2i", 0.4108, 0.3845, 0.7279], ["O", "2i", 0.499, 0.0163, 0.7645]]}}, "notes_on_the_results": {"notes": ["Through its 9 O, Bi1 shares edges with 5 Bi and 1 As, and corners with 1 Bi and 5 As. Through its 7 O, Bi2 shares a face with 1 Bi, edges with 4 Bi, and corners with 4 As. Through its 6 O, Bi3 shares a face with 1 Bi, edges with 2 Bi, and corners with 1 Bi (Bi–O–Bi 121°) and 5 As. Through its 4 O, As1 shares an edge with 1 Bi, and corners with 6 Bi. Through its 4 O, As2 shares corners with 8 Bi.", "Started from a learned potential's guess instead, DFT ends with 20 of the 30 atoms over 0.15 Å from the places that are given, by up to 0.51 Å for O, in a cell that is strained by up to 2%. That is 53 meV lower for all 30 atoms together, though on another k-mesh."]}, "run_times": {"relaxation_and_ground_state": ["The learned potential PET-MAD, first guess at the structure, which DFT may not use (30 atoms): 15 s on 4 vCPUs (AMD EPYC).", "r²SCAN single point, 65 runs: from 8 s (30 atoms, 48 k-points, light settings) to 62 s (60 atoms, 60 k-points, spin-polarised) on 16 vCPUs (AMD EPYC), summing to 26 min.", "r²SCAN relaxation, 3 runs (30 atoms, spin-polarised): from 41 s (48 k-points, 7 steps) to 55 s (48 k-points, 8 steps) on 16 vCPUs (AMD EPYC), summing to 2.4 min.", "r²SCAN single point with band energies, 3 runs (60 atoms, spin-polarised): from 22 s (8 k-points, bands at 11 k-points) to 2.1 min (56 k-points, bands at 69 k-points) on 16 vCPUs (AMD EPYC), summing to 4.2 min.", "r²SCAN+SOC single point with band energies (60 atoms, 8 k-points, bands at 11 k-points): 1.9 min on 16 vCPUs (AMD EPYC).", "Together these used 9.3 vCPU-hours."]}}